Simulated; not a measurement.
{"formula": "ZrNi5B2", "space_group": "Immm", "property": "orbital make-up of the electronic states", "method": {"name": "r²SCAN, with Löwdin's projections of the states", "program": "our DFT code", "known_error": "In our tests on 61 crystals, our DFT code and VASP agreed within 0.05 eV on a centre and 1 point on a share nine times in ten, but another choice of orbitals often changes a share by 10 to 60% of itself, and typically moves a centre by 0.1 eV, or by 0.3 for an early metal's d and 0.7 for a metal's p."}, "notes": ["Our DFT code projects the states on free atoms' orbitals, made orthogonal by Löwdin's method, and our own script averages over energy, so counts and shares are approximate.", "A shell's centre is the mean energy of the middle 80% of its filled states, over all its element's atoms, and its marks are the means around their 10% and 90% points. Its count includes its share of the bonds, so a formally empty shell has one too.", "Energies are from the Fermi level, and states are counted down to −12 eV, or −17 for Zr 4d and B 2p. A shell may have gaps between its marks, so its centre is a mean and needn't be a level. Weight in a distant band can pull a mark far out, and the centre too.", "Densities of states are of both spins, and are converged to about 5%, except beside narrow peaks and in dips. Those at the Fermi level are averaged over about 0.1 eV, so beside a steep edge they take in its tail.", "The rest of the states lies in shells that aren't named, such as most elements' outer s, or in no orbital, as between the atoms. Most metals' empty p shells aren't projected on, so their neighbours' counts and shares take in part of that weight."], "values": {"filled_shells": {"Zr 4d": {"electrons_per_atom": 3.0, "centre_eV": -2.96, "lower_mark_eV": -6.7, "upper_mark_eV": -0.5}, "Ni 3d": {"electrons_per_atom": 8.8, "centre_eV": -2.42, "lower_mark_eV": -4.5, "upper_mark_eV": -0.9}, "B 2p": {"electrons_per_atom": 2.8, "centre_eV": -4.36, "lower_mark_eV": -6.4, "upper_mark_eV": -1.4}}, "states_at_the_fermi_level_per_eV_per_atom": 0.39, "mean_states_per_eV_per_atom_in_ranges_from_the_fermi_level": {"−1.5 to 0 eV": 1.18, "−0.3 to 0 eV": 0.51, "0 to 0.3 eV": 0.34, "0 to 1.5 eV": 0.53}, "shares_at_the_fermi_level_percent": {"Ni 3d": 66, "Zr 4d": 14, "B 2p": 12, "the rest": 9}, "states_at_the_fermi_level_per_eV_per_atom_of_its_element": {"Zr 4d": 0.43, "Ni 3d": 0.41, "B 2p": 0.18}}, "structure": {"cell": {"a": 3.388, "b": 6.099, "c": 8.08}, "sites": [["Zr", "2a", 0, 0, 0], ["Ni", "2d", 0.5, 0, 0.5], ["Ni", "8l", 0, 0.1926, 0.3446], ["B", "4j", 0.5, 0, 0.2514]], "relaxed_in": "r²SCAN", "starting_structure": "a calculated one from the Alexandria database"}, "ground_state": {"method": "r²SCAN", "program": "our DFT code", "energy_above_hull_meV_per_atom": 24, "magnetic_order": "none"}, "notes_on_the_results": {"notes": ["Within 1.5 eV of the Fermi level the density of states, per eV and atom and averaged over about 0.1 eV, is highest (1.98) at −1.25 eV. It stays above half of that from −2.08 to −0.78 eV, which reaches beyond those 1.5 eV. Within 1.5 eV of the Fermi level it is lowest (0.33) at +0.15 eV."]}, "run_times": {"this_property": ["Our DFT code, r²SCAN single point with density of states (8 atoms, 12×12×12 k-mesh, 22×22×22 k-mesh for the density of states): 48 s on 16 vCPUs (AMD EPYC)."]}}